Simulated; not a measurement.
{"series": "Guests making the same hops into vacancies of amorphous Ta₄₀W₃₅Si₂₅, in which only the guest changes", "guest": "Al", "host": "amorphous Ta₄₀W₃₅Si₂₅", "what": "One Al atom on a site of Ta or W, hopping into a vacancy of that site's element beside it. A real glass needn't diffuse by vacancies, which can close up, above all when it's warm.", "method": "Plane-wave PAW DFT in our DFT code, in neutral cells at the host's own lattice, with a Gaussian smearing of 0.1 eV and no vibrational terms. r²SCAN relaxed the atoms to about 0.025 eV/Å, and ran climbing-image elastic bands to 0.06, at the one k-point (¼, ¼, ¼) and without the program's default test that a top has only one unstable direction. Its energies are single points with a search for lower electronic states, on a shifted 2×2×2 mesh, with a smooth cutoff centred on 510 eV, and are extrapolated to no smearing. PBEsol and RPBE have the same structures, scaled to the host's volume in that functional, with no relaxation or search of their own, so a very low barrier can come out negative. They start from r²SCAN's state, or for a foreign guest from V to Ni afresh, with a moment on it.", "search": "The learned potential PET-MAD-S 1.6 tried 24 random vacancies, each with up to three of its nearest like atoms. 22 stayed open at both ends of a hop with a barrier, and each took its easiest such hop. r²SCAN ran 12 of them for the host's own atom, and these are among those that it confirmed. So they aren't a fair sample of all its sites, and probably favour that atom over a guest. A guest starts from that atom's band. The potential also relaxed three bowed paths for it, and r²SCAN ran the lowest that went another way, if that was about as low. Other neighbours' hops, and the vacancy's way back round the guest, weren't tried.", "definitions": "The substitution energy is that of exchanging a host atom for the guest, with both elements as reservoirs. It and the binding count from any lower state to which the host relaxed once its atom was put back (host_settled_by_eV). A vacancy's formation energy is against its own element too. The binding is positive where the guest makes the vacancy cheaper to form. The barrier is the path's top over its start. The activation over the host's own atom is the guest's barrier, less that atom's on the same hop and less the binding. An element's reference is its crystal, relaxed in each functional: face-centred cubic Al; body-centred cubic Ta; body-centred cubic W. A rate is (kT/h) exp(−barrier/kT), with that prefactor assumed, for a guest that is already at the start. It ignores the hop back, and so is no rate of diffusion. Neighbours lie within 0.45 Å of the sum of the two covalent radii. Charges and volumes are Bader's, and are null where the program warned of unstable basins at or beside the guest, and for Be, whose charges proved erratic. Moments are Hirshfeld's, and in a host that is otherwise no magnet a small one on the cell alone may be an artefact. atoms_near lists those within 3.6 Å of the guest, by their x, y and z from it in Å. band is at the one k-point, and gives each image's distance of the guest from its start in Å, and its energy in eV. Of the other bands, an unfinished one was usually stopped as too high, so its top is no saddle, and one to no well ends under 0.05 eV below its top. band's_warnings are the program's own codes. estimated_change_at_a_relaxed_volume_eV comes from the pressures and the bulk modulus, and isn't included in any value.", "lab_check": "This sort of host hasn't been checked. In metallic glasses, changes between guests in the main method's mean activation over the host's own atom missed those in measured activation energies of diffusion by 105% of their size.", "known_errors": "Sites differ, and one guest's barriers in one host scatter by a median 60% of their mean. A missed path leaves a barrier too high. Twice as many bowed paths from another seed moved 48 barriers by a mean of 0.000 eV (0.0% of their mean size). Going from the one k-point to the mesh moved 1309 barriers of voids and vacancies by a mean of 0.05 eV (5% of their mean size), and a 3×3×3 mesh then moved 16 voids' barriers by a mean of 0.02 eV (1% of their mean size). VASP's r²SCAN, on the same structures, differed from 23 barriers by a mean of 0.005 eV (0.5% of their mean size). The test of a top's order left 13 voids' barriers unchanged, 12 of them in metallic glasses. Three more, in trial cells of nitrides, gave no comparison, as the repeat found a lower start. No larger cell was tried.", "the_host": {"cells": "3 periodic cells with no surface, chosen from four or five for a low energy and no strong Bragg peak, though so small a cell can be partly ordered or demixed. Learned potentials quenched them from the melt (NEP89, under 1 GPa, at about 4 and 60 K/ps). The learned PET-MAD-S 1.6 annealed each briefly and kept whichever of 570 or more local disturbances, swaps of unlike atoms among them, lowered it, and r²SCAN relaxed it to about zero stress. Such a glass can still settle further, and a deposited film can be more porous, less pure or crystalline.", "atoms_in_a_cell": {"Si": 25, "Ta": 40, "W": 35}, "in_r²SCAN_without_spin": {"density_g_cm3": 14.7, "one_cell's_rough_bulk_modulus_GPa": 240, "states_at_the_Fermi_level_per_eV_and_atom": 0.52, "mean_Bader_charges_e": {"Si": -0.92, "Ta": 0.78, "W": -0.23}}}, "over_the_hops": {"on_Ta_sites": {"substitution_energy_eV": {"count": 2, "mean": {"r²SCAN": 0.49, "PBEsol": 0.45, "RPBE": 0.42}, "r²SCAN's_range": [0.21, 0.77], "r²SCAN's_standard_error": 0.28, "methods'_agreement_beyond_0.05_eV": {"on_each_member's_sign": {"agree": 2, "disagree": 0}, "on_each_pair's_order": {"agree": 1, "disagree": 0}}}, "binding_to_the_vacancy_eV": {"count": 2, "mean": {"r²SCAN": 0.06, "PBEsol": 0.07, "RPBE": 0.06}, "r²SCAN's_range": [0.0, 0.11], "r²SCAN's_standard_error": 0.06, "methods'_agreement_beyond_0.05_eV": {"on_each_member's_sign": {"agree": 1, "disagree": 0, "too_close_to_tell": 1}, "on_each_pair's_order": {"agree": 1, "disagree": 0}}}, "barrier_eV": {"count": 2, "mean": {"r²SCAN": 0.1, "PBEsol": 0.08, "RPBE": 0.08}, "r²SCAN's_range": [0.08, 0.13], "r²SCAN's_standard_error": 0.03, "methods'_agreement_beyond_0.05_eV": {"on_each_member's_sign": {"agree": 2, "disagree": 0}, "on_each_pair's_order": {"agree": 0, "disagree": 0, "too_close_to_tell": 1}}}, "activation_over_the_host's_own_atom_eV": {"count": 2, "mean": {"r²SCAN": -0.89, "PBEsol": -0.86, "RPBE": -0.82}, "r²SCAN's_range": [-1.33, -0.45], "r²SCAN's_standard_error": 0.44, "methods'_agreement_beyond_0.05_eV": {"on_each_member's_sign": {"agree": 2, "disagree": 0}, "on_each_pair's_order": {"agree": 1, "disagree": 0}}}}, "on_W_sites": {"substitution_energy_eV": {"count": 2, "mean": {"r²SCAN": -0.24, "PBEsol": -0.17, "RPBE": -0.19}, "r²SCAN's_range": [-0.55, 0.07], "r²SCAN's_standard_error": 0.31, "methods'_agreement_beyond_0.05_eV": {"on_each_member's_sign": {"agree": 2, "disagree": 0}, "on_each_pair's_order": {"agree": 1, "disagree": 0}}}, "binding_to_the_vacancy_eV": {"count": 1, "mean": {"r²SCAN": 0.05, "PBEsol": 0.08, "RPBE": 0.04}, "methods'_agreement_beyond_0.05_eV": {"on_each_member's_sign": {"agree": 0, "disagree": 0, "too_close_to_tell": 1}}}, "barrier_eV": {"count": 1, "mean": {"r²SCAN": 1.84, "PBEsol": 1.76, "RPBE": 1.64}, "methods'_agreement_beyond_0.05_eV": {"on_each_member's_sign": {"agree": 1, "disagree": 0}}}, "activation_over_the_host's_own_atom_eV": {"count": 1, "mean": {"r²SCAN": -0.98, "PBEsol": -1.06, "RPBE": -0.98}, "methods'_agreement_beyond_0.05_eV": {"on_each_member's_sign": {"agree": 1, "disagree": 0}}}}}, "hops": [{"hop": 1, "cell": 1, "between_sites_of": "Ta", "barrier_eV": {"r²SCAN": 0.13, "PBEsol": 0.09, "RPBE": 0.1}, "end_over_start_eV": {"r²SCAN": -0.47, "PBEsol": -0.47, "RPBE": -0.45}, "substitution_energy_eV": {"r²SCAN": 0.21, "PBEsol": 0.2, "RPBE": 0.19}, "binding_to_the_vacancy_eV": {"r²SCAN": 0.11, "PBEsol": 0.14, "RPBE": 0.12}, "activation_over_the_host's_own_atom_eV": {"r²SCAN": -0.45, "PBEsol": -0.45, "RPBE": -0.44}, "barrier_of_the_host's_own_atom_eV": {"r²SCAN": 0.47, "PBEsol": 0.41, "RPBE": 0.42}, "vacancy's_formation_energy_with_no_guest_eV": {"r²SCAN": 3.08, "PBEsol": 3.1, "RPBE": 2.87}, "log10_of_the_hop's_rate_per_s": {"100 °C": {"r²SCAN": 11.1, "PBEsol": 11.6, "RPBE": 11.6, "spread": 0.5}, "400 °C": {"r²SCAN": 12.2, "PBEsol": 12.4, "RPBE": 12.4, "spread": 0.2}}, "in_r²SCAN": {"with_no_vacancy": {"distance_from_the_site_Å": 0.4, "neighbours": {"Si": {"count": 2, "shortest_Å": 2.51, "mean_Å": 2.54}, "Ta": {"count": 5, "shortest_Å": 2.74, "mean_Å": 2.92}, "W": {"count": 3, "shortest_Å": 2.76, "mean_Å": 2.8}}, "charge_e": 1.34, "volume_Å³": 8.7, "moment_μB": 0.0}, "at_the_start": {"neighbours": {"Si": {"count": 3, "shortest_Å": 2.61, "mean_Å": 2.63}, "Ta": {"count": 4, "shortest_Å": 2.84, "mean_Å": 3.02}, "W": {"count": 3, "shortest_Å": 2.69, "mean_Å": 2.82}}, "charge_e": 1.4, "volume_Å³": 9.6, "moment_μB": 0.0, "atoms_near": "Si 2.59 0.29 -0.15; Si -1.72 0.89 1.79; Si -1.21 0.66 -2.27; W 1.15 1.44 -1.96; W -2.72 0.04 -0.43; Ta 1.67 -2.25 0.43; Ta -1.78 -2.07 0.98; W 1.65 2.48 0.47; Ta -1.13 2.80 -0.40; Si 0.29 -1.63 2.66; Ta 2.28 0.16 2.40; Si -0.33 -3.39 -0.83"}, "at_the_top": {"neighbours": {"Si": {"count": 2, "shortest_Å": 2.57, "mean_Å": 2.65}, "Ta": {"count": 2, "shortest_Å": 2.74, "mean_Å": 2.77}, "W": {"count": 2, "shortest_Å": 2.69, "mean_Å": 2.71}}, "charge_e": 1.33, "volume_Å³": 10.6, "moment_μB": 0.0, "atoms_near": "Si -1.24 1.52 -1.66; W 1.20 2.05 -1.26; W -2.64 0.63 0.24; Si 2.54 0.83 0.57; Ta 1.76 -1.72 1.20; Ta -1.69 -1.47 1.69; Si -0.24 -2.84 -0.10; Si -1.57 1.42 2.42; Si 0.37 -1.01 3.37; Ta -1.03 3.43 0.28"}, "moving_most_across_the_top": "the guest", "at_the_end": {"neighbours": {"Si": {"count": 2, "shortest_Å": 2.64, "mean_Å": 2.66}, "Ta": {"count": 3, "shortest_Å": 3.0, "mean_Å": 3.04}, "W": {"count": 5, "shortest_Å": 2.8, "mean_Å": 2.99}}, "charge_e": 1.2, "volume_Å³": 11.1, "moment_μB": 0.0}, "jump_Å": 2.25, "neighbours_left_behind": 6, "other_atoms_that_moved_over_1_Å": [], "band": [[0.0, 0.0], [0.2, 0.03], [0.7, 0.14], [0.9, 0.15], [1.4, 0.06], [1.9, -0.27], [2.2, -0.42]], "moved_with_spin": false, "rise_in_the_cell's_pressure_from_start_to_top_GPa": 0.04, "estimated_change_at_a_relaxed_volume_eV": {"barrier": 0.0}}}, {"hop": 2, "cell": 1, "between_sites_of": "W", "no_barrier": "From both sites the guest relaxed to within 1 Å of one place, so it makes no hop between them.", "no_binding": "The guest's places with and without the vacancy are 2.4 Å apart, so the difference between two sites would count as binding.", "doubts": ["At the start, the guest lies over 1 Å from its place in the hop of the host's own atom."], "substitution_energy_eV": {"r²SCAN": 0.07, "PBEsol": 0.08, "RPBE": 0.07}, "barrier_of_the_host's_own_atom_eV": {"r²SCAN": 0.33, "PBEsol": 0.24, "RPBE": 0.26}, "vacancy's_formation_energy_with_no_guest_eV": {"r²SCAN": 2.27, "PBEsol": 2.39, "RPBE": 2.11}, "in_r²SCAN": {"with_no_vacancy": {"distance_from_the_site_Å": 0.1, "neighbours": {"Si": {"count": 3, "shortest_Å": 2.37, "mean_Å": 2.58}, "Ta": {"count": 4, "shortest_Å": 2.61, "mean_Å": 2.79}, "W": {"count": 3, "shortest_Å": 2.76, "mean_Å": 2.93}}, "charge_e": 1.27, "volume_Å³": 8.6, "moment_μB": 0.0}, "at_the_start": {"neighbours": {"Ta": {"count": 5, "shortest_Å": 2.81, "mean_Å": 2.93}, "W": {"count": 3, "shortest_Å": 2.79, "mean_Å": 2.79}}, "charge_e": 0.78, "volume_Å³": 12.2, "moment_μB": 0.0, "atoms_near": "W 1.87 1.98 0.57; W 1.73 0.02 -2.18; W -1.37 -0.81 2.30; Si -0.99 -2.61 0.26; Ta -0.42 1.74 2.17; Ta -1.07 -0.64 -2.58; Ta 1.62 -2.43 -0.43; Ta 1.86 -0.24 2.33; Ta -2.85 -0.98 -0.28; Si -2.35 1.62 -1.49; Ta 0.13 2.51 -2.37; W 3.58 0.00 -0.10"}}}, {"hop": 3, "cell": 2, "between_sites_of": "W", "barrier_eV": {"r²SCAN": 1.84, "PBEsol": 1.76, "RPBE": 1.64}, "end_over_start_eV": {"r²SCAN": 0.82, "PBEsol": 0.87, "RPBE": 0.78}, "substitution_energy_eV": {"r²SCAN": -0.55, "PBEsol": -0.43, "RPBE": -0.46}, "binding_to_the_vacancy_eV": {"r²SCAN": 0.05, "PBEsol": 0.08, "RPBE": 0.04}, "activation_over_the_host's_own_atom_eV": {"r²SCAN": -0.98, "PBEsol": -1.06, "RPBE": -0.98}, "barrier_of_the_host's_own_atom_eV": {"r²SCAN": 2.77, "PBEsol": 2.74, "RPBE": 2.59}, "vacancy's_formation_energy_with_no_guest_eV": {"r²SCAN": 1.08, "PBEsol": 1.14, "RPBE": 1.03}, "log10_of_the_hop's_rate_per_s": {"100 °C": {"r²SCAN": -11.9, "PBEsol": -10.9, "RPBE": -9.3, "spread": 2.6}, "400 °C": {"r²SCAN": -0.6, "PBEsol": -0.1, "RPBE": 0.8, "spread": 1.4}}, "in_r²SCAN": {"with_no_vacancy": {"distance_from_the_site_Å": 0.1, "neighbours": {"Si": {"count": 1, "shortest_Å": 2.61, "mean_Å": 2.61}, "Ta": {"count": 6, "shortest_Å": 2.68, "mean_Å": 2.9}, "W": {"count": 4, "shortest_Å": 2.65, "mean_Å": 2.81}}, "charge_e": null, "moment_μB": 0.0}, "at_the_start": {"neighbours": {"Si": {"count": 1, "shortest_Å": 2.49, "mean_Å": 2.49}, "Ta": {"count": 6, "shortest_Å": 2.72, "mean_Å": 2.88}, "W": {"count": 3, "shortest_Å": 2.59, "mean_Å": 2.71}}, "charge_e": 1.05, "volume_Å³": 9.4, "moment_μB": 0.0, "atoms_near": "Si -0.65 -2.39 -0.23; W 1.87 0.68 1.66; Ta -1.61 0.14 -2.19; W -1.90 1.96 0.17; Ta -2.46 -0.89 1.01; W -0.64 0.95 2.56; Si 2.72 0.43 -0.75; Ta 2.02 -2.02 0.30; Ta 0.56 2.50 -1.40; Ta 0.02 -1.85 2.33; Ta 1.26 -0.19 -2.70; Si 0.42 2.90 1.13"}, "at_the_top": {"neighbours": {"Si": {"count": 1, "shortest_Å": 2.77, "mean_Å": 2.77}, "Ta": {"count": 6, "shortest_Å": 2.73, "mean_Å": 2.87}, "W": {"count": 1, "shortest_Å": 3.23, "mean_Å": 3.23}}, "charge_e": 0.52, "volume_Å³": 14.3, "moment_μB": 0.0, "atoms_near": "Ta -1.37 2.15 -0.99; Ta 2.33 -0.17 1.45; Si -1.45 -1.20 2.03; Ta 0.65 -2.62 -0.72; Ta 1.49 1.81 -1.62; Ta -2.71 -0.83 -0.28; Si -1.32 -1.63 -2.30; W 2.38 -0.81 -2.03; Ta -2.22 1.16 2.10; Si -1.57 -3.01 0.61; Ta 0.30 0.00 3.45"}, "moving_most_across_the_top": "the guest", "at_the_end": {"neighbours": {"Si": {"count": 2, "shortest_Å": 2.5, "mean_Å": 2.51}, "Ta": {"count": 6, "shortest_Å": 2.68, "mean_Å": 2.86}, "W": {"count": 2, "shortest_Å": 2.65, "mean_Å": 2.88}}, "charge_e": 1.0, "volume_Å³": 9.8, "moment_μB": 0.0}, "jump_Å": 3.14, "neighbours_left_behind": 6, "other_atoms_that_moved_over_1_Å": [], "band": [[0.0, 0.0], [0.2, 0.35], [0.4, 1.09], [1.0, 1.54], [1.6, 1.81], [2.2, 1.84], [2.5, 1.81], [2.7, 1.27], [3.0, 0.95], [3.1, 0.78]], "moved_with_spin": false, "rise_in_the_cell's_pressure_from_start_to_top_GPa": 0.72, "estimated_change_at_a_relaxed_volume_eV": {"barrier": 0.05}}}, {"hop": 4, "cell": 3, "between_sites_of": "Ta", "barrier_eV": {"r²SCAN": 0.08, "PBEsol": 0.08, "RPBE": 0.07}, "end_over_start_eV": {"r²SCAN": -0.19, "PBEsol": -0.11, "RPBE": -0.14}, "substitution_energy_eV": {"r²SCAN": 0.77, "PBEsol": 0.7, "RPBE": 0.65}, "binding_to_the_vacancy_eV": {"r²SCAN": 0.0, "PBEsol": 0.0, "RPBE": 0.0}, "activation_over_the_host's_own_atom_eV": {"r²SCAN": -1.33, "PBEsol": -1.26, "RPBE": -1.19}, "barrier_of_the_host's_own_atom_eV": {"r²SCAN": 1.41, "PBEsol": 1.34, "RPBE": 1.25}, "vacancy's_formation_energy_with_no_guest_eV": {"r²SCAN": 2.66, "PBEsol": 2.61, "RPBE": 2.42}, "log10_of_the_hop's_rate_per_s": {"100 °C": {"r²SCAN": 11.8, "PBEsol": 11.9, "RPBE": 12.0, "spread": 0.2}, "400 °C": {"r²SCAN": 12.6, "PBEsol": 12.6, "RPBE": 12.7, "spread": 0.1}}, "in_r²SCAN": {"with_no_vacancy": {"distance_from_the_site_Å": 0.1, "neighbours": {"Si": {"count": 3, "shortest_Å": 2.6, "mean_Å": 2.63}, "Ta": {"count": 5, "shortest_Å": 2.7, "mean_Å": 3.05}, "W": {"count": 4, "shortest_Å": 2.77, "mean_Å": 2.89}}, "charge_e": 1.58, "volume_Å³": 7.4, "moment_μB": 0.0}, "at_the_start": {"neighbours": {"Si": {"count": 3, "shortest_Å": 2.58, "mean_Å": 2.6}, "Ta": {"count": 2, "shortest_Å": 2.75, "mean_Å": 2.94}, "W": {"count": 5, "shortest_Å": 2.78, "mean_Å": 3.01}}, "charge_e": 1.54, "volume_Å³": 8.5, "moment_μB": 0.0, "atoms_near": "Si 1.68 0.63 1.86; Si 0.78 -2.45 -0.31; Si -0.48 1.86 1.78; Ta -1.62 0.72 -2.10; W 0.73 -0.99 -2.49; Si -2.60 -0.93 -0.33; W 0.69 -1.83 2.21; W -1.99 -0.20 2.19; Ta 1.07 1.93 -2.23; W 1.43 2.76 0.45; Si -0.89 2.92 -0.86; W -2.69 1.69 0.37; Ta -1.39 -2.45 -1.98; Ta -1.75 -2.78 1.32"}, "at_the_top": {"neighbours": {"Si": {"count": 2, "shortest_Å": 2.47, "mean_Å": 2.53}, "Ta": {"count": 2, "shortest_Å": 2.8, "mean_Å": 2.87}, "W": {"count": 3, "shortest_Å": 2.63, "mean_Å": 2.85}}, "charge_e": 1.52, "volume_Å³": 9.0, "moment_μB": 0.0, "atoms_near": "Si 1.00 0.48 2.21; Si 0.08 -2.58 -0.10; W 0.03 -1.19 -2.35; Si -1.16 1.63 1.92; W 0.80 2.58 0.69; Ta 0.40 1.82 -2.09; Ta -2.23 0.50 -1.83; W 0.06 -1.99 2.43; Si -1.53 2.72 -0.62; Si -3.22 -1.10 -0.06; W 3.06 1.41 -0.51; W 2.51 -0.21 -2.54"}, "moving_most_across_the_top": "the guest", "at_the_end": {"neighbours": {"Si": {"count": 2, "shortest_Å": 2.55, "mean_Å": 2.56}, "Ta": {"count": 1, "shortest_Å": 3.18, "mean_Å": 3.18}, "W": {"count": 8, "shortest_Å": 2.7, "mean_Å": 2.99}}, "charge_e": 1.64, "volume_Å³": 8.3, "moment_μB": 0.0}, "jump_Å": 2.15, "neighbours_left_behind": 4, "other_atoms_that_moved_over_1_Å": [], "band": [[0.0, 0.0], [0.2, 0.04], [0.7, 0.12], [1.0, 0.08], [1.6, -0.14], [1.9, -0.21], [2.1, -0.21]], "moved_with_spin": false, "rise_in_the_cell's_pressure_from_start_to_top_GPa": 0.1, "estimated_change_at_a_relaxed_volume_eV": {"barrier": 0.0}}}], "run_times": ["r²SCAN relaxations and elastic bands in our DFT code, for a hop into a vacancy, 2 runs (99 atoms): 34 to 38 s each on one H100.", "searches for lower electronic states, and single points in r²SCAN, PBEsol and RPBE, in our DFT code, 10 runs (99 to 100 atoms): 38 to 137 s each on one H200.", "a search for paths on the learned potential PET-MAD-S 1.6, 4 runs (99 atoms): 55 to 663 s each on 4 vCPUs (AMD EPYC).", "r²SCAN relaxations and elastic bands in our DFT code, for a hop into a vacancy, 4 runs (99 atoms): 309 to 882 s each on 16 vCPUs (AMD EPYC).", "r²SCAN relaxations in our DFT code, of a guest on the host's site, 4 runs (100 atoms): 181 to 349 s each on 8 vCPUs (AMD EPYC).", "searches for lower electronic states, and single points in r²SCAN, PBEsol and RPBE, in our DFT code, 4 runs (100 atoms): 1,123 to 1,404 s each on 16 vCPUs (AMD EPYC).", "r²SCAN relaxations and elastic bands in our DFT code, for a hop into a vacancy, 2 runs (99 atoms): 36 to 38 s each on one H200.", "r²SCAN relaxation of an element's crystal in our DFT code, 3 runs (1 atoms): 6 to 11 s each on 8 vCPUs (AMD EPYC).", "PBEsol relaxation of an element's crystal in our DFT code, 3 runs (1 atoms): 5 to 8 s each on 8 vCPUs (AMD EPYC).", "RPBE relaxation of an element's crystal in our DFT code, 3 runs (1 atoms): 6 to 9 s each on 8 vCPUs (AMD EPYC).", "searches for lower electronic states, and single points in r²SCAN, PBEsol and RPBE, in our DFT code (100 atoms): 45 s on one H100."]}